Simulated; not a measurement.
{"film": "amorphous In–Zn oxide (In:Zn = 1:5)", "defect": "one H in an oxygen vacancy", "method": "Plane-wave PAW DFT in VASP 6.6.1, with the potentials In_d, Ga_d_GW, Zn, O and H, at 450 eV, in a periodic amorphous cell of about 72 metal atoms, made self-consistent at the one k-point (¼, ¼, ¼). Each run begins with a rough one in PBEsol, which in a charged cell gives a BRMIX warning, as it starts from neutral atoms. Every run is a single point at a structure that r²SCAN relaxed in our DFT code, in a cell that a learned potential had quenched. A defect's structure is a minimum from a search about one site. It needn't be the lowest there, nor its charge the stable one. The cell has one defect for about 100 O, and a uniform background cancels any charge. Its O are matched to the perfect film's by the least movement, which also names any vacant site, and a distance from the defect is from the nearest of that site and its H. r²SCAN and LAK are meta-GGAs, and HSE06 is a screened hybrid. A quadrupole coupling, as NMR sees it, is C_Q = eQV_zz/h, where V_zz is the largest principal value in size of the electric field gradient at the nucleus, with the atoms at rest and no spin. η is that tensor's asymmetry, from 0 to 1, and near 1 the sign of C_Q means little. Q is 2.85783 for ²H, −25.58 for ¹⁷O, 772 for ¹¹⁵In, 107 for ⁷¹Ga and 122 for ⁶⁷Zn, in mb (Pyykkö, Mol. Phys. 116, 1328, 2018), the last good to 8%. The cores are frozen, so their polarisation is left out. The atoms described are any H, any hydroxyl's O, the nearest metal to any H on metal and, where electrons are trapped, the nearby metal or pair of metals whose spheres gain most s electrons in r²SCAN. Beside an H, those must also match the metals that hold the electrons in our DFT code. If that leaves no O or no metal, the most changed one is added, which is that within 4 Å whose 1s level the defect moves most, up or down. In, Ga and Zn count as bonded to O within 2.65, 2.35 and 2.5 Å, and to H within 2.45, 2.2 and 2.25, and H to O within 1.3.", "film's_making": "The film is modelled by 6 cubic, periodic and stoichiometric cells of 150 atoms, with no surface and no hydrogen of their own. A learned potential cooled each from a melt, at 30 K/ps from 1,900 to 700 K, at no pressure. Most compositions were cooled more slowly, but those like this one then tend to crystallise. 2 more of this film's cells were dropped for beginning to crystallise. r²SCAN relaxed the cells to zero pressure, though a cube keeps a shear stress of about 1 GPa, and aged them: it put a vacancy (neutral, and +2) or a proton at each O, or a hydride beside each metal atom, relaxed, undid that and relaxed again, and kept any form that was over 0.04 eV lower with no O–O or metal–metal bond. A wider search can still find lower ones. A sputtered or ALD film isn't made so, and its structure may differ.", "known_errors": "Against PySCF's r²SCAN with all electrons in 11 small molecules, the gradients at In, Ga and Zn were on average 10 to 12% too small with the usual potentials, and 2 to 4% with semicore ones, which free the next s and p shells. With either they were about 4% too small at O, and 3% too large at H. In four cells of amorphous InGaZnO₄, semicore potentials raised In's by 10%, Ga's by 9% and Zn's by 4%. No value here is corrected for that. In five defects' cells with the usual potentials, a cutoff of 600 eV or four k-points moved an element's in r²SCAN by under 1% on average. No larger cell was tried, and no second code has repeated a film.", "lab_check": "Against seven measured couplings of Zn, Ga and O in crystalline oxides and hydroxides, r²SCAN's median miss was 20%, which misses our bar of 15%, LAK's 20% and HSE06's 18%. r²SCAN's were 20 to 26% too small at three Ga, 43% at the one Zn, and up to 17% too large at three O. With semicore potentials, which we tried afterwards, its median miss was 18%. We found none at In or H, or in a film.", "series": "Quadrupole couplings: single H atoms in oxygen vacancies in amorphous In–Zn oxide (In:Zn = 1:5)", "cell": {"name": "cell 2, site 143", "atoms_with_no_defect": "In12 Zn60 O78", "side_Å": 12.24, "film's_density_g/cm³": 5.92}, "charge": "+1", "hydrogen_is": "H on metal", "metals_about_the_vacant_site_in_the_perfect_film": "InZn3", "atoms_within_4_Å_of_the_defect_or_described_below,_by_their_numbers_in_this_cell,_xyz_in_Å": "the vacant site: 0.39 0.24 -0.30; H 149: 0.00 0.00 0.00; Zn 14: -0.23 -1.48 -0.83; Zn 29: 0.81 0.24 1.63; In 6: -1.53 1.44 0.47; O 78: -0.85 2.18 -1.45; Zn 68: 2.41 1.07 -1.99; O 123: -0.21 1.95 1.99; O 116: 1.53 -2.32 -0.67; O 106: -0.21 -0.98 2.64; O 107: 2.67 0.42 1.57; O 147: -0.83 -1.16 -2.60; O 120: -2.76 -0.13 1.13; Zn 37: -1.43 0.74 -2.73; O 146: -1.74 -2.58 -0.10; Zn 44: -0.80 -2.62 1.63; Zn 50: 3.20 -1.42 -1.00; Zn 23: 0.63 3.46 -1.66; O 93: 1.61 0.45 -3.59; O 82: 2.56 2.85 -1.47; O 148: 3.98 0.39 -1.00; O 133: -3.27 0.14 -1.96; In 5: -3.52 -1.44 -0.55; Zn 35: -2.17 -0.81 3.12; Zn 16: 0.67 -1.23 -3.91", "nuclei": [{"nucleus": "²H of atom 149", "is": "an H on metal", "neighbours_(and_how_many_O_each_metal_has)": "Zn at 1.71 Å (3 O), Zn at 1.84 Å (3 O), In at 2.15 Å (4 O); nearest O at 2.75 and 2.79 Å", "C_Q_MHz": {"r²SCAN": 0.043, "LAK": 0.045, "HSE06": 0.046}, "η": {"r²SCAN": 0.62, "LAK": 0.64, "HSE06": 0.62}}, {"nucleus": "¹⁷O of atom 148", "is": "the most changed O within 4 Å", "neighbours_(and_how_many_O_each_metal_has)": "Zn at 1.97 Å (3 O), Zn at 1.97 Å (4 O), Zn at 1.98 Å (4 O), In at 2.13 Å (5 O)", "from_the_defect_Å": 3.66, "in_the_perfect_film": "Zn at 1.96 Å (4 O), Zn at 1.98 Å (5 O), In at 2.13 Å (5 O), Zn at 2.23 Å (4 O)", "moved_from_there_Å": 0.05, "in_the_perfect_film_in_r²SCAN": {"C_Q_MHz": -2.96, "η": 0.8}, "C_Q_MHz": {"r²SCAN": -2.96, "LAK": -2.87, "HSE06": -3.02}, "η": {"r²SCAN": 0.43, "LAK": 0.41, "HSE06": 0.46}}, {"nucleus": "⁶⁷Zn of atom 14", "is": "the nearest metal to an H on metal", "neighbours": "O at 1.89, 1.96 and 2.00 Å; H at 1.71 Å; nearest metal Zn at 2.77 Å", "from_the_defect_Å": 1.71, "in_the_perfect_film": "O at 1.91, 1.96, 1.97 and 2.01 Å; nearest metal Zn at 2.76 Å", "moved_from_there_Å": 0.12, "in_the_perfect_film_in_r²SCAN": {"C_Q_MHz": 15.3, "η": 0.81}, "C_Q_MHz": {"r²SCAN": -14.5, "LAK": -14.5, "HSE06": -15.0}, "η": {"r²SCAN": 0.67, "LAK": 0.65, "HSE06": 0.64}}], "other_atoms_within_4_Å": {"columns": "the atom (and its neighbours), its distance from the defect in Å, C_Q in MHz in the perfect film in r²SCAN, the same here in r²SCAN, LAK and HSE06, and η here in r²SCAN", "rows": ["Zn 29 (3 O and 1 H, was 4 O) 1.84 -20.2 -28.1 -28.2 -29.3 0.97", "In 6 (4 O and 1 H, was 5 O) 2.15 169 227 224 239 0.35", "O 78 (InZn3) 2.57 -2.50 -2.54 2.42 -2.66 1.00", "Zn 68 (3 O, was 4 O) 2.76 22.5 47.5 48.5 48.5 0.42", "O 123 (InZn3) 2.79 3.17 3.12 2.90 3.34 0.79", "O 116 (Zn4) 2.82 1.58 1.65 1.59 1.69 0.52", "O 106 (Zn4) 2.83 2.21 2.12 2.07 2.16 0.66", "O 107 (InZn2, was InZn3) 2.95 3.83 3.95 3.74 4.09 0.39", "O 147 (Zn4) 2.95 2.02 2.02 1.97 2.06 0.62", "O 120 (In3Zn) 2.98 3.30 3.07 2.92 3.21 0.75", "Zn 37 (4 O) 3.07 21.2 19.3 19.7 19.6 0.42", "O 146 (InZn3) 3.11 -3.65 -3.60 -3.53 -3.73 0.95", "Zn 44 (4 O) 3.19 14.9 16.0 16.4 16.4 0.78", "Zn 50 (4 O) 3.34 25.1 25.2 25.6 25.6 0.79", "Zn 23 (4 O) 3.50 14.3 13.9 14.2 14.2 0.44", "O 93 (Zn4) 3.52 -1.67 -2.80 -2.69 -2.85 0.32", "O 82 (Zn4) 3.59 -2.60 3.05 2.82 3.23 0.48", "O 133 (InZn3) 3.82 -2.55 -2.61 -2.52 -2.79 0.29", "In 5 (5 O) 3.84 237 242 238 253 0.59", "Zn 35 (5 O) 3.89 17.7 21.1 21.5 21.3 0.45", "Zn 16 (4 O) 3.90 -17.5 15.6 16.0 16.0 0.92"]}, "run_times": ["r²SCAN ground state, with core levels and field gradients, in VASP, 2 runs (150 atoms): 463 to 537 s each on 16 vCPUs (AMD EPYC, Intel Xeon).", "LAK ground state, with core levels and field gradients, in VASP (150 atoms): 393 s on 16 vCPUs (AMD EPYC).", "HSE06 ground state, with core levels and field gradients, in VASP (150 atoms): 1,868 s on 16 vCPUs (AMD EPYC)."]}